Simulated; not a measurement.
{"formula": "Y8RhPd2", "space_group": "C2/m", "property": "orbital make-up of the electronic states", "method": {"name": "r²SCAN, with Löwdin's projections of the states", "program": "our DFT code", "known_error": "In our tests on 61 crystals, our DFT code and VASP agreed within 0.05 eV on a centre and 1 point on a share nine times in ten, but another choice of orbitals often changes a share by 10 to 60% of itself, and typically moves a centre by 0.1 eV, or by 0.3 for an early metal's d and 0.7 for a metal's p."}, "notes": ["Our DFT code projects the states on free atoms' orbitals, made orthogonal by Löwdin's method, and our own script averages over energy, so counts and shares are approximate.", "A shell's centre is the mean energy of the middle 80% of its filled states, over all its element's atoms, and its marks are the means around their 10% and 90% points. Its count includes its share of the bonds, so a formally empty shell has one too.", "Energies are from the Fermi level, and states are counted down to −12 eV, or −17 for Y 4d. A shell may have gaps between its marks, so its centre is a mean and needn't be a level. Weight in a distant band can pull a mark far out, and the centre too.", "Densities of states are of both spins, and are converged to about 5%, except beside narrow peaks and in dips. Those at the Fermi level are averaged over about 0.1 eV, so beside a steep edge they take in its tail.", "The rest of the states lies in shells that aren't named, such as most elements' outer s, or in no orbital, as between the atoms. Most metals' empty p shells aren't projected on, so their neighbours' counts and shares take in part of that weight.", "The d shell of Y is wide enough to take in part of the neighbours' states, so its weight in the filled states and at the Fermi level can be too high."], "caution": "The crystal's structure or ground state is in some doubt; see the notes after the results.", "structure": {"cell": {"a": 17.342, "b": 5.129, "c": 6.74, "beta": 105.8}, "sites": [["Y", "4i", 0.0897, 0, 0.4395], ["Y", "4i", 0.165, 0, 0.9741], ["Y", "4i", 0.2976, 0, 0.681], ["Y", "4i", 0.4663, 0, 0.2088], ["Rh", "2a", 0, 0, 0], ["Pd", "4i", 0.3115, 0, 0.2782]], "relaxed_in": "r²SCAN", "starting_structure": "a calculated one from the Alexandria database"}, "values": {"filled_shells": {"Y 4d": {"electrons_per_atom": 2.0, "centre_eV": -1.45, "lower_mark_eV": -3.4, "upper_mark_eV": -0.2}, "Rh 4d": {"electrons_per_atom": 8.4, "centre_eV": -2.59, "lower_mark_eV": -2.9, "upper_mark_eV": -2.0}, "Pd 4d": {"electrons_per_atom": 9.2, "centre_eV": -3.39, "lower_mark_eV": -3.7, "upper_mark_eV": -2.9}}, "states_at_the_fermi_level_per_eV_per_atom": 0.88, "mean_states_per_eV_per_atom_in_ranges_from_the_fermi_level": {"−1.5 to 0 eV": 0.76, "−0.3 to 0 eV": 1.01, "0 to 0.3 eV": 0.85, "0 to 1.5 eV": 1.08}, "shares_at_the_fermi_level_percent": {"Y 4d": 75, "Pd 4d": 3, "Rh 4d": 3, "the rest": 19}, "states_at_the_fermi_level_per_eV_per_atom_of_its_element": {"Y 4d": 0.91, "Rh 4d": 0.25, "Pd 4d": 0.17}}, "ground_state": {"method": "r²SCAN", "program": "our DFT code", "energy_above_hull_meV_per_atom": 59, "magnetic_order": "ferromagnetic"}, "notes_on_the_results": {"notes": ["Within 1.5 eV of the Fermi level the density of states, per eV and atom and averaged over about 0.1 eV, is highest (1.67) at +1.45 eV. Within 1.5 eV of the Fermi level it is lowest (0.46) at −1.15 eV.", "The remaining notes are on the crystal's structure and ground state.", "DFT often gives a metal weak moments that the real one lacks, so this one's may not be real."]}, "run_times": {"this_property": ["Our DFT code, r²SCAN single point with density of states (11 atoms, 294 k-points, 1,960-point k-mesh for the density of states, spin-polarised): 2.6 min on 16 vCPUs (AMD EPYC)."]}}